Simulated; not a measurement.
{"formula": "WFe3Al2", "space_group": "P4/mmm", "property": "optical response and colour of a metal", "method": {"name": "r²SCAN", "program": "dft", "known_error": "In our tests on 21 metals, its reflectance near 633 nm missed the measured one by 4 percentage points in the median, but by 19 to 28 in copper, TiN and AuAl₂, and in an earlier test by 38 in VN."}, "notes": ["The spectrum is that of independent particles, without local fields or spin–orbit coupling. The free electrons' damping isn't calculated, but taken as 0.1 eV. The transitions between bands are smeared by 0.1 eV, and their lifetimes, which would smooth peaks and dips, are left out.", "A reflectance is a flat surface's at normal incidence, and the colour is that of its mirror reflection in daylight. They and ε are means over polarisations. The film is free-standing and has that mean ε, and the sunlight is AM1.5G. The sphere is far smaller than the wavelength, and a value for a range is a mean over photon energy. The dip is the lowest clear local minimum from 390 to 750 nm, and its place is only rough.", "These are the figures of the magnetic order that is given, and can change much with that order. The plasma energy and colour can be far off if the moments are false.", "The lowest plasmon is taken as the first energy at which ε₁ rises through zero with an ε₂ under 2, or under 5 if that zero is sharp. The strongest peak of energy loss can lie far higher. Over 8 eV ε₁ often grazes zero, so the plasmon can be many eV wide, and another zero could have counted. Its energy hasn't been tested against measurement.", "The remaining notes are on the crystal's structure and ground state.", "r²SCAN puts the magnetic metals Cr, Fe and Co too low in energy beside many of their compounds, so one that has been made can seem unstable, most of all where that element is among its competing phases.", "r²SCAN can give a metal moments that are too large, or that the real one lacks, and can choose the wrong order."], "structure": {"cell": {"a": 2.958, "c": 8.795}, "sites": [["W", "1a", 0, 0, 0], ["Fe", "1d", 0.5, 0.5, 0.5], ["Fe", "2h", 0.5, 0.5, 0.1742], ["Al", "2g", 0, 0, 0.3381]], "relaxed_in": "r²SCAN", "starting_structure": "a calculated one from the Alexandria database"}, "values": {"unscreened_plasma_energy_of_free_electrons_eV": 3.17, "least_unscreened_plasma_energy_over_polarisations_eV": 2.15, "polarisation_of_plasmon_and_onset": "across c", "lowest_plasmon_eV": 21.41, "interband_onset_eV": null, "reflectance_percent": {"450 nm": 47, "550 nm": 51, "633 nm": 53, "650 nm": 54}, "permittivity_at_633_nm": {"ε1": 0.97, "ε2": 20}, "dip_in_reflectance": {"wavelength_nm": 400, "reflectance_percent": 43}, "interband_ε2": {"0.5 eV": 36, "0.75 eV": 34, "1 eV": 42, "1.25 eV": 38, "1.5 eV": 32, "2 eV": 19, "3 eV": 13, "5 eV": 11}, "colour_CIELAB": {"L*": 76, "a*": 0, "b*": 4, "C*": 4}, "sunlight_absorbed_by_an_opaque_piece_percent": 45, "daylight_through_a_10_nm_film_percent": 25, "width_of_hyperbolic_range_eV": 0.0, "absorption_of_a_small_sphere_in_water_um2_per_um3": {"400 to 700 nm": 14, "700 to 1350 nm": 4.2}, "mean_interband_ε2_from_800_to_2500_nm": 37}, "ground_state": {"method": "r²SCAN", "program": "dft", "energy_above_hull_meV_per_atom": 105, "magnetic_order": "antiferromagnetic"}, "notes_on_the_results": {"notes": ["The free electrons' plasma energy is 3.17 eV (3.6 across c and 2.1 along c). The plasmon is given for light polarised across c, where the crystal conducts best. That polarisation's ε₁ first rises through zero at 0.61 eV, but with an ε₂ of 28 that is too damped to count as a plasmon. The lowest zero that is sharp, or has little loss, is the plasmon at 21.41 eV.", "Up to 8 eV, the mean ε₂ of the transitions between bands has a local peak of 42 at 1.0 eV. For light polarised across c, the ε₂ of the transitions between bands is already over 1 at 0.3 eV, the lowest energy that is looked at, so no onset is given. A clear window, in which it stays under 1 just above the plasmon, is looked for only where the plasmon lies under 5 eV.", "At 633 nm, depending on the polarisation, it reflects 52% across c and 55% along c, a contrast of 3 points.", "The absorption of a small sphere of it in water has no strong, clear peak between 0.5 and 5 eV, but rises to 46 μm² per μm³ by 5 eV. The sphere's plasmon needs ε₁ near −3.5 and a small ε₂.", "From 1.20 eV to 1.93 eV, ε₁ is negative for one polarisation and positive for another, and that is the widest of several such stretches. But to count as hyperbolic it has to be larger in size than ε₂ in both, and no such range is 0.05 eV wide. Within that stretch it comes nearest at 1.45 eV, where ε is 4.6 + 34i across c and −5.0 + 36i along c."]}, "run_times": {"this_property": ["r²SCAN single point with independent-particle optics (12 atoms, 576 k-points, 159 bands, k·p interpolation between the k-points, spin-polarised): 74 s on 16 vCPUs (AMD EPYC)."]}}